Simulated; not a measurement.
{"formula": "NaYP2S6", "space_group": "P-1", "property": "electronic permittivity and Born charges", "method": {"name": "HSE06 perturbation theory, with the ions held, on the structure from r²SCAN", "program": "dft", "known_error": "In our tests of HSE06 on 19 crystals without moments, the electronic permittivity was typically 2% from the measured one, and at worst 35% too low."}, "notes": ["The indices and the reflectance, at normal incidence, hold well below the gap and above the vibrations, and the polarisability is by Clausius and Mossotti's relation. A single permittivity is a mean over directions, and the single index and the reflectance follow from the mean electronic permittivity. The principal indices are listed lowest first, and the birefringence is their spread.", "Tensors have x along a and y in the plane of a and b, and a Born tensor is that of the atom at its site's listed position, with a row for each direction of the field. An element's sites are numbered in the structure's order.", "The structure's stability wasn't tested in HSE06.", "The remaining notes are on the crystal's structure and ground state.", "The gap in r²SCAN is typically 20 to 30% too narrow, by our tests."], "values": {"electronic_permittivity": 4.7, "refractive_index": 2.17, "principal_refractive_indices": [2.095, 2.115, 2.287], "birefringence": 0.192, "reflectance_below_the_gap": 0.136, "electronic_polarisability_Å3_per_formula_unit": 29.9, "electronic_permittivity_tensor": [[4.47, 0, -0.03], [0, 4.65, -0.39], [-0.03, -0.39, 4.97]], "born_charges_e": [{"site": "Na", "mean": 1.33, "tensor": [[1.5, -0.18, -0.05], [-0.1, 1.32, 0.05], [0.03, 0.17, 1.17]]}, {"site": "Y", "mean": 3.42, "tensor": [[3.1, -0.22, -0.2], [0.22, 3.29, -0.36], [0.15, -0.76, 3.87]]}, {"site": "P1", "mean": 2.06, "tensor": [[2.08, 0.12, -0.03], [-0.07, 1.76, -0.4], [-0.24, -0.58, 2.33]]}, {"site": "P2", "mean": 2.05, "tensor": [[1.51, -0.11, -0.19], [-0.36, 2.45, -1.06], [-0.22, -0.59, 2.19]]}, {"site": "S1", "mean": -1.49, "tensor": [[-1.75, 0.26, -0.41], [0.28, -0.8, 0.04], [-0.39, 0.05, -1.94]]}, {"site": "S2", "mean": -1.5, "tensor": [[-1.45, -0.22, 0.58], [-0.12, -1.61, 0.63], [0.5, 0.63, -1.44]]}, {"site": "S3", "mean": -1.43, "tensor": [[-1.43, -0.03, 0.17], [-0.14, -1.4, 0.56], [0.1, 0.33, -1.48]]}, {"site": "S4", "mean": -1.45, "tensor": [[-1.68, 0.19, 0.19], [0.19, -1.1, 0.15], [0.15, 0.26, -1.57]]}, {"site": "S5", "mean": -1.54, "tensor": [[-1.0, 0.33, 0.1], [0.36, -2.15, -0.21], [0.11, -0.24, -1.48]]}, {"site": "S6", "mean": -1.44, "tensor": [[-0.88, -0.15, -0.16], [-0.25, -1.76, 0.61], [-0.19, 0.73, -1.66]]}]}, "structure": {"cell": {"a": 6.937, "b": 7.16, "c": 9.172, "alpha": 87.09, "beta": 87.99, "gamma": 87.8}, "sites": [["Na", "2i", 0.0307, 0.1019, 0.2228], ["Y", "2i", 0.4781, 0.619, 0.248], ["P", "2i", 0.148, 0.5391, 0.5282], ["P", "2i", 0.4343, 0.8925, 0.9355], ["S", "2i", 0.1479, 0.5343, 0.7488], ["S", "2i", 0.1963, 0.7891, 0.4275], ["S", "2i", 0.2065, 0.8003, 0.0595], ["S", "2i", 0.3325, 0.3367, 0.4508], ["S", "2i", 0.3573, 0.317, 0.0617], ["S", "2i", 0.372, 0.0188, 0.7414]], "relaxed_in": "r²SCAN", "starting_structure": "a calculated one from the Open Quantum Materials Database"}, "ground_state": {"method": "r²SCAN", "program": "dft", "energy_above_hull_meV_per_atom": 0, "magnetic_order": "none"}, "run_times": {"this_property": ["HSE06 single point (20 atoms, 12 k-points): 20 s on 16 vCPUs (Intel Xeon).", "HSE06 DFPT permittivity and Born charges with their ground state (20 atoms, 12 k-points, further k-points of its own for the field's response): 1.9 min on 32 vCPUs (Intel Xeon).", "Together these used 68 vCPU-minutes."]}}